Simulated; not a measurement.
{"formula": "C12H16Cl2MnN2O3", "space_group": "P-1", "property": "band gap", "method": {"name": "HSE06, without phonons or spin–orbit coupling", "program": "dft", "known_error": "We have no test on such magnets, and in our tests on 44 magnetic insulators of 3d metals HSE06 missed the measured gap by 0.7 eV on average."}, "notes": ["Excitations within a partly filled d shell can absorb light far below this gap.", "Coordinates of k are in the reciprocal axes of the conventional cell.", "The remaining notes are on the crystal's structure and ground state.", "r²SCAN+rVV10 can choose the wrong magnetic order, or give one to a crystal that really has none."], "values": {"band_gap_eV": 3.82, "gap_type": "direct", "valence_top_at": "zone-boundary point k = (0.5, 0, 0)", "conduction_bottom_at": "zone-boundary point k = (0.5, 0, 0)", "least_direct_gap_eV": 3.82}, "structure": {"cell": {"a": 7.825, "b": 9.594, "c": 11.196, "alpha": 71.73, "beta": 70.31, "gamma": 75.56}, "sites": [["N", "2i", 0.0073, 0.0025, 0.2664], ["N", "2i", 0.2218, 0.6786, 0.0358], ["H", "2i", 0.0696, 0.3209, 0.6428], ["H", "2i", 0.0979, 0.4458, 0.3086], ["H", "2i", 0.0996, 0.4692, 0.7472], ["H", "2i", 0.1094, 0.7294, 0.5126], ["H", "2i", 0.1392, 0.33, 0.1094], ["H", "2i", 0.2164, 0.1823, 0.3771], ["H", "2i", 0.2703, 0.9964, 0.6884], ["H", "2i", 0.3598, 0.8194, 0.5464], ["H", "2i", 0.3471, 0.3448, 0.8829], ["H", "2i", 0.3808, 0.7924, 0.8624], ["H", "2i", 0.3757, 0.7795, 0.2414], ["H", "2i", 0.3795, 0.5585, 0.402], ["H", "2i", 0.3855, 0.0833, 0.1239], ["H", "2i", 0.427, 0.9742, 0.2741], ["H", "2i", 0.4739, 0.5818, 0.7561], ["H", "2i", 0.4784, 0.3498, 0.5993], ["Mn", "2i", 0.1, 0.8727, 0.118], ["C", "2i", 0.0406, 0.5435, 0.2431], ["C", "2i", 0.0765, 0.8042, 0.5753], ["C", "2i", 0.1048, 0.1471, 0.3628], ["C", "2i", 0.1418, 0.0504, 0.284], ["C", "2i", 0.1573, 0.5514, 0.1048], ["C", "2i", 0.1679, 0.9517, 0.6722], ["C", "2i", 0.1977, 0.4299, 0.0517], ["C", "2i", 0.2162, 0.8547, 0.5929], ["C", "2i", 0.3126, 0.4387, 0.9255], ["C", "2i", 0.3327, 0.6867, 0.9134], ["C", "2i", 0.3363, 0.9964, 0.2119], ["C", "2i", 0.383, 0.5698, 0.8549], ["O", "2i", 0.0374, 0.6735, 0.279], ["O", "2i", 0.3484, 0.8682, 0.1707], ["O", "2i", 0.4323, 0.6499, 0.3573], ["Cl", "2i", 0.2022, 0.0819, 0.9253], ["Cl", "2i", 0.3005, 0.341, 0.4936]], "relaxed_in": "r²SCAN+rVV10", "starting_structure": "a measured one from the Crystallography Open Database"}, "ground_state": {"method": "r²SCAN+rVV10", "program": "dft", "energy_above_hull_meV_per_atom": 185, "band_gap_eV": 2.22, "magnetic_order": "antiferromagnetic"}, "notes_on_the_results": {"notes": ["The valence bands are as high at the zone-boundary point k = (0.5, 0.5, 0.5), to within 0.01 eV.", "The remaining notes are on the crystal's structure and ground state.", "Its volume ends 6% smaller than in the measured structure from which it began. The calculation leaves out thermal and zero-point expansion."]}, "run_times": {"this_property": ["HSE06 single point with band energies (72 atoms, 12 k-points, bands at 7 k-points, spin-polarised): 3.8 min on 32 vCPUs (Intel Xeon)."]}}